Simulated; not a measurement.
{"formula": "TiMnCoGa", "space_group": "Pmmm", "property": "magnetic ground state among collinear orders", "method": {"name": "r²SCAN", "program": "dft", "known_error": "On metals of V to Ni other than oxides and halides in our tests, it told rightly whether a magnet has a net moment or is an antiferromagnet in 82 of 96, made strong magnets' net moments 14% too large on average, and gave moments to 13 of 22 that have no magnetic order. Its competing phases and elements may have used any of our builds. Put on one zero, their energies agreed within 0.13 meV per atom in nine of ten, but about one magnetic run in fifty ended in another state."}, "notes": ["The moments are spins alone, and a site's is that within a sphere whose radius is about 0.4 of its atom's shortest bond.", "r²SCAN puts the magnetic metals Cr, Fe and Co too low in energy beside many of their compounds, so one that has been made can seem unstable, most of all where that element is among its competing phases.", "Plain r²SCAN's moments in the antiferromagnetic metals that we tested were about right where the measured ones are large, but 1 to 2 μB too high where those are about 2 μB or less. Plain r²SCAN also gives moments, small or large, to many metals that have no magnetic order."], "caution": "Some of these results are doubtful; see the notes after them.", "structure": {"cell": {"a": 3.28, "b": 4.035, "c": 3.966}, "sites": [["Ti", "1a", 0, 0, 0], ["Mn", "1f", 0.5, 0.5, 0], ["Co", "1d", 0.5, 0, 0.5], ["Ga", "1g", 0, 0.5, 0.5]], "relaxed_in": "r²SCAN", "starting_structure": "a calculated one from the Alexandria database"}, "values": {"magnetic_order": "antiferromagnetic", "kind_of_order_is_decided_in_this_method": true, "net_moment_μB_per_formula_unit": 0.0, "site_moments_μB": {"Mn": [2.75, -2.75], "Co": [1.48, -1.48]}, "list_of_orders": [{"order": "the ground state's order (spins opposed in none of the Co–Mn pairs at 2.83 Å, all of the Mn–Mn pairs at 3.24 Å, all of the Co–Co pairs at 3.24 Å and none of the Mn–Mn pairs at 3.98 Å)", "energy_meV_per_magnetic_atom": -32}, {"order": "Co opposed to Mn (spins opposed in all of the Co–Mn pairs at 2.83 Å, none of the Mn–Mn pairs at 3.24 Å, none of the Co–Co pairs at 3.24 Å and none of the Mn–Mn pairs at 3.98 Å) (1.0 μB on Co)", "energy_meV_per_magnetic_atom": 0}, {"order": "spins opposed in none of the Co–Mn pairs at 2.83 Å, half of the Mn–Mn pairs at 3.24 Å, half of the Co–Co pairs at 3.24 Å and none of the Mn–Mn pairs at 3.98 Å", "energy_meV_per_magnetic_atom": 13.0}]}, "ground_state": {"method": "r²SCAN", "program": "dft", "energy_above_hull_meV_per_atom": 114}, "notes_on_the_results": {"notes": ["By their coarse meshes of k-points, the list's energies can be several meV off.", "Spins are parallel out to 2.83 Å, and opposed in all of the Co–Co pairs at 3.28 Å and in all of the Mn–Mn pairs at 3.28 Å. The spins form alternating (100) layers, 3.3 Å apart.", "This is the lowest state found from 18 collinear starts. The list's distances and energies, per Mn or Co atom, are from rougher runs with fewer k-points, on the structure relaxed from parallel spins. With the two compared states relaxed and with the full k-points, this state lies 38 meV per Mn or Co atom below the state that parallel spins led to. Some spins of a parallel start turned over by themselves, so there is no relaxed parallel state to compare with. The list leaves out further states, from +35 up."]}}